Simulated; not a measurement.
{"formula": "MgZnPtO4", "space_group": "Imma", "property": "surface energy and band edges", "of": {"face": "(1 1 0)", "terminations": ["2 O, with MgPt at 0.10 Å beneath it as cut", "Zn, with 2 O at 0.97 Å beneath it as cut"]}, "method": {"name": "r²SCAN on a slab", "program": "dft"}, "notes": ["The slab's two sides differ, so its energy and stress are their means, and any pair of numbers is in the order of the terminations.", "The slab is bare and stoichiometric. A learned potential (PET-OMat) chose its cut.", "The values leave out spin–orbit coupling.", "The remaining notes are on the crystal's structure and ground state.", "The gap of an oxide of Zn, Cd, In or tetravalent Sn in r²SCAN is often half the real one."], "caution": "Some of these results are doubtful; see the notes after them.", "values": {"mean_surface_energy_J_per_m2": null, "ionisation_energy_eV": null, "electron_affinity_eV": null}, "structure": {"cell": {"a": 5.913, "b": 6.125, "c": 8.488}, "sites": [["Mg", "4c", 0.25, 0.25, 0.25], ["Zn", "4e", 0, 0.25, 0.6479], ["Pt", "4a", 0, 0, 0], ["O", "8h", 0, 0.0215, 0.2384], ["O", "8i", 0.2263, 0.25, 0.0025]], "relaxed_in": "r²SCAN", "starting_structure": "a calculated one from the Alexandria database", "slab": {"atoms": 70, "thickness_A": 21.3, "surface_cell": {"a": 6.01, "b": 6.01, "gamma": 89.8}}}, "ground_state": {"method": "r²SCAN", "program": "dft", "energy_above_hull_meV_per_atom": 0, "magnetic_order": "none"}, "notes_on_the_results": {"notes": ["As cut, the slab has an electric field inside, from a polar cut or from charge that passes between its sides, and it wasn't relaxed. Another termination of this face needn't have one. Such a field tilts a slab's levels, and makes its energy depend on its thickness. So its figures are unreliable, and none is given as a value.", "The cut breaks 5.5 Mg–O (2.04 Å), 5.5 Pt–O (2.03 Å) and 5.5 Zn–O (1.92 to 2.06 Å) bonds per nm², for the two new faces together."], "on_the_method": {"known_error": "None applies, since it gives no value."}}, "run_times": {"this_property": ["The learned potential PET-OMat, first guess at the structure, which DFT may not use (14 atoms): 8 s on 4 vCPUs (AMD EPYC).", "The learned potential PET-OMat, screening and relaxations of candidate slabs, 3 runs (at most 128 atoms): from 3.9 min (1 face) to 8.8 min (12 faces) on 16 vCPUs, summing to 17 min.", "r²SCAN single point, 13 runs: from 19 s (84 atoms, 4 k-points, cell with vacuum) to 5.8 min (70 atoms, 81 k-points, cell with vacuum) on 16 vCPUs, summing to 20 min.", "r²SCAN single point, 4 runs: from 9 s (14 atoms, 80 k-points) to 39 s (42 atoms, 9 k-points, cell with vacuum) on 4 vCPUs (Intel Xeon), summing to 72 s.", "r²SCAN single point, 3 runs: from 13 s (28 atoms, 128 k-points) to 31 s (84 atoms, 8 k-points, cell with vacuum) on 16 vCPUs, summing to 73 s.", "r²SCAN single point, 2 runs: 19 s (28 atoms, 40 k-points) and 27 s (14 atoms, 200 k-points) on 4 vCPUs (Intel Xeon).", "r²SCAN relaxation in a fixed cell (84 atoms, 6 k-points, cell with vacuum, 6 steps): 30 s on 16 vCPUs (AMD EPYC).", "r²SCAN relaxation in a fixed cell, 5 runs (cell with vacuum): from 16 s (42 atoms, 9 k-points, 5 steps) to 2.1 min (140 atoms, 6 k-points, 5 steps) on 16 vCPUs (Intel Xeon), summing to 6.5 min.", "r²SCAN single point with band energies, 3 runs (cell with vacuum): from 96 s (70 atoms, 25 k-points, bands at 22 k-points) to 6.5 min (140 atoms, 16 k-points, bands at 16 k-points) on 16 vCPUs (Intel Xeon), summing to 14 min.", "r²SCAN single point with band energies, 2 runs (14 atoms, bands at 1 k-point): 6 s (48 k-points) and 9 s (5×5×5 k-mesh) on 4 vCPUs (Intel Xeon).", "HSE06 single point with band energies (14 atoms, 5×5×5 k-mesh, bands at 2 k-points): 33 s on 16 vCPUs (Intel Xeon).", "HSE06 single point, 3 runs (cell with vacuum): from 2.0 min to 6.0 min (both of those: 84 atoms, 4 k-points) on 16 vCPUs (Intel Xeon), summing to 10 min.", "Together these used 19 vCPU-hours.", "These runs were for 5 cuts of its faces together."]}}